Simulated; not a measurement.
{"formula": "MoSi2", "space_group": "I4/mmm", "property": "the elastic constants, and the bulk, shear and Young's moduli", "method": {"name": "small strains, starting from the crystal as relaxed in r²SCAN+D4", "program": "our DFT code", "run_in": "r²SCAN+D4", "as_run": ["Our DFT code strained the relaxed crystal, in r²SCAN+D4."], "in_general": "The cell is strained slightly along each independent direction, its atoms are relaxed, and the elastic constants are read from the stresses, in the ground state's own method and magnetic order. The moduli are Hill's means for a dense polycrystal at 0 K. They say how a perfect crystal gives at first, and nothing of when it yields or breaks. Our DFT code, VASP or ABINIT gives the forces and stresses, and our own scripts fit the constants to them. Outside our DFT code they also relax the atoms, and they correct VASP's stress for its cutoff."}, "notes": ["Our DFT code strained the relaxed crystal, in r²SCAN+D4."], "structure": {"cell": {"a": 3.191, "c": 7.799}, "sites": [["Mo", "2a", 0, 0, 0], ["Si", "4e", 0, 0, 0.3352]], "relaxed_in": "r²SCAN+D4", "starting_structure": "a measured one from the Crystallography Open Database"}, "values": {"bulk_modulus_in_GPa": 225, "shear_modulus_in_GPa": 201, "Young's_modulus_in_GPa": 465}, "notes_on_the_results": {"notes": ["Elastic constants in GPa (atoms relaxed under strains of about 2%, x along a and y in the plane of a and b): C₁₁ = 429, C₁₂ = 119, C₁₃ = 96.5, C₃₃ = 555, C₄₄ = 218, C₆₆ = 210.", "A polycrystal, by Hill's mean: bulk modulus 225 GPa, shear modulus 201 GPa, Young's modulus 465 GPa, Poisson's ratio 0.16.", "A scan of these strained cells with the program dftd4 found no sharp step in D4."]}, "run_times": {"this_calculation": ["Our DFT code, r²SCAN+D4 relaxation in a fixed cell for the elastic constants, 5 runs (3 atoms, 23×23×23 k-mesh): from 12 s (2 steps) to 26 s (3 steps) on 16 vCPUs, summing to 93 s.", "dftd4, D4 dispersion coefficients under strain (3 atoms): 2 s on 4 vCPUs (Intel Xeon).", "Together these used 25 vCPU-minutes."]}}